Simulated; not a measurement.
{"formula": "Ba2Mg12Ge7", "space_group": "P-3", "property": "relaxed structure and formation energy", "method": {"name": "r²SCAN", "program": "dft", "known_error": "On alloys and other crystals with few anions or none in our tests, it missed measured formation enthalpies by 0.05 eV per atom and volumes by 1.5% on average. Its competing phases and elements may have used one too. Put on one zero, their energies agreed within 0.13 meV per atom in nine of ten, but about one magnetic run in fifty ended in another state."}, "notes": ["A learned potential took the relaxation's first steps, and DFT finished it. No distortion of lower symmetry was looked for, except any that an order of spins or orbitals brings, so the crystal may be unstable against one.", "The hull is built from a list of measured and predicted phases of these elements, in the same method. Most of those were relaxed by a learned potential and then loosely by DFT, which in a few left the potential's cell as it was.", "A label such as Mg1 counts that element's sites, in the structure's order.", "The formation energy is relative to bcc Ba, hcp Mg and diamond Ge.", "Our list of phases has no other structure of this formula, so none was compared."], "caution": "Some of these results are doubtful; see the notes after them.", "values": {"formation_energy_eV_per_atom": -0.427, "energy_above_hull_meV_per_atom": 15, "cohesive_energy_eV_per_atom": 2.89, "band_gap_eV": 0.34, "gap_is_direct": false, "least_direct_gap_eV": 0.57, "density_g_per_cm3": 3.77, "volume_Å3_per_atom": 22.54, "magnetic_order": "none", "dimensions_of_bonding": 3, "is_polar": false, "nearest_neighbours_Å": {"Mg–Ge": 2.67, "Ba–Ge": 3.47}, "neighbours": {"Ba": "6 Ge (3 at 3.47 and 3 at 3.48 Å) and 12 Mg at 3.66 to 3.98 Å", "Mg1": "4 Ge at 2.75 to 2.84 Å, 5 Mg at 3.09 to 3.25 Å and 3 Ba (1 at 3.66, 1 at 3.69 and 1 at 3.84 Å)", "Mg2": "4 Ge at 2.67 to 2.95 Å, 7 Mg at 3.09 to 3.36 Å and 1 Ba at 3.98 Å", "Ge1": "6 Mg at 2.67 Å", "Ge2": "7 Mg at 2.75 to 2.95 Å and 2 Ba at 3.47 and 3.48 Å"}, "lowest_mixture_of_other_formulas": [{"formula": "Ba5Mg19Ge12", "space_group": "P-62m", "share_of_atoms": 0.686, "formation_energy_eV_per_atom": -0.485, "structure_is_by_analogy": true}, {"formula": "Mg2Ge", "space_group": "Fm-3m", "share_of_atoms": 0.314, "formation_energy_eV_per_atom": -0.351, "structure_is_from": "the Materials Project"}], "energy_above_that_mixture_meV_per_atom": 15}, "structure": {"cell": {"a": 11.098, "c": 4.438}, "sites": [["Ba", "2d", "1/3", "2/3", 0.2423], ["Mg", "6g", 0.0503, 0.4285, 0.7479], ["Mg", "6g", 0.1099, 0.2535, 0.2403], ["Ge", "1a", 0, 0, 0], ["Ge", "6g", 0.1133, 0.7038, 0.7445]], "relaxed_in": "r²SCAN", "before_relaxation": {"source": "a calculated one from the Alexandria database", "space_group": "P-3", "cell": {"a": 11.163, "c": 4.466}, "sites": [["Ba", "2d", "1/3", "2/3", 0.2423], ["Mg", "6g", 0.0502, 0.4288, 0.7485], ["Mg", "6g", 0.1108, 0.2547, 0.2432], ["Ge", "1a", 0, 0, 0], ["Ge", "6g", 0.1145, 0.7045, 0.7445]]}}, "notes_on_the_results": {"notes": ["With a gap as narrow as this crystal's, r²SCAN can put the wrong valley lowest, as it does in Ge.", "The relaxed crystal is itself among the listed phases, one from Alexandria.", "No moments survive from a start with parallel spins.", "The band gap is indirect, from Γ to L. The least direct gap lies at M.", "In r²SCAN, a gap as narrow as this crystal's is often half the real one, or less."]}, "run_times": {"relaxation_and_ground_state": ["The learned potential PET-MAD, first guess at the structure, which DFT may not use (21 atoms): 10 s on 4 vCPUs (Intel Xeon).", "r²SCAN single point (21 atoms, 24 k-points, spin-polarised): 25 s on 4 vCPUs (AMD EPYC).", "r²SCAN single point (21 atoms, 84 k-points): 6 s on 16 vCPUs (AMD EPYC).", "r²SCAN relaxation (21 atoms, 45 k-points, 5 steps): 11 s on 16 vCPUs (AMD EPYC).", "r²SCAN single point with band energies, 2 runs (21 atoms, 60 k-points): 18 s (bands at 66 k-points) and 21 s (bands at 78 k-points) on 16 vCPUs (AMD EPYC).", "Together these used 17 vCPU-minutes."]}}